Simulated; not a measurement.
{"formula": "MgB7", "space_group": "Imma", "property": "surface energy and band edges", "of": {"face": "(0 1 1)", "termination": "2 B, with MgB2 at 0.13 Å beneath it as cut"}, "method": {"name": "r²SCAN on a slab, with HSE06 for the band edges that are marked so", "program": "dft", "known_error": "In our tests on ten faces, ionisation energies were on average 0.4 eV off in HSE06 and 0.8 in r²SCAN, and up to 1.1 and 1.7 too low (MgO), and seven faces' affinities 0.3 and 0.4 eV off on average, and up to 0.9 and 1.2; the surface energy is untested."}, "notes": ["The band edges given are the crystal's own.", "Broken B–B bonds may be left dangling, and a face that rebonds can have a far lower energy and other band edges.", "The surface stress is rough: in our test on one face of a metal, it went from 0.8 to 1.9 N/m with the mesh and the thickness.", "The slab is bare and stoichiometric. A learned potential (PET-OMat) chose its cut and starting positions, from which r²SCAN relaxed it, with its middle held. A reconstruction may have been missed.", "The remaining notes are on the crystal's structure and ground state.", "The gap in r²SCAN is typically 20 to 30% too narrow, by our tests."], "caution": "Some of these results are doubtful; see the notes after them.", "structure": {"cell": {"a": 5.957, "b": 10.436, "c": 8.1}, "sites": [["Mg", "4c", 0.25, 0.25, 0.25], ["Mg", "4e", 0, 0.25, 0.6348], ["B", "8h", 0, 0.0825, 0.1761], ["B", "8h", 0, 0.1411, 0.3843], ["B", "8h", 0, 0.1662, 0.9755], ["B", "16j", 0.1557, 0.0637, 0.8368], ["B", "16j", 0.2468, 0.078, 0.0447]], "relaxed_in": "r²SCAN", "starting_structure": "a measured one from the Crystallography Open Database", "slab": {"atoms": 96, "thickness_A": 19.2, "surface_cell": {"a": 5.96, "b": 7.25, "gamma": 65.7}}}, "values": {"surface_energy_J_per_m2": 2.8, "ionisation_energy_eV": 5.44, "electron_affinity_eV": 3.75, "ionisation_energy_hse06_eV": 5.78, "electron_affinity_hse06_eV": 3.62, "work_function_eV": 5.04, "gap_at_face_eV": 0.0, "tensile_surface_stress_averaged_over_directions_N_per_m": 1.7, "outer_atoms_move_out_from_slab_middle_A": {"B": -0.07}}, "ground_state": {"method": "r²SCAN", "program": "dft", "energy_above_hull_meV_per_atom": 0, "magnetic_order": "none"}, "notes_on_the_results": {"notes": ["The face has states of its own at the Fermi level. Moments or a larger reconstruction could open a gap and lower the energy.", "HSE06 was run on a mesh that is coarse for a slab with no gap, so its band edges are less sure.", "The cut breaks 25.4 B–B (1.78 to 1.81 Å) and 10.2 Mg–B (2.70 Å) bonds per nm², besides 20.3 Mg–B (2.84 to 2.89 Å) contacts, for the two new faces together."]}, "run_times": {"this_property": ["The learned potential PET-OMat, first guess at the structure, which DFT may not use (32 atoms): 7 s on 4 vCPUs (AMD EPYC).", "The learned potential PET-OMat, screening and relaxations of candidate slabs, 4 runs: from 2.5 min (at most 200 atoms, 1 face) to 9.3 min (at most 128 atoms, 12 faces) on 16 vCPUs, summing to 21 min.", "r²SCAN single point, 29 runs: from 14 s (64 atoms, 16 k-points, cell with vacuum) to 34 min (192 atoms, 32 k-points, cell with vacuum) on 16 vCPUs, summing to 2.9 h.", "r²SCAN single point, 4 runs: from 4 s (32 atoms, 45 k-points) to 26 s (64 atoms, 6 k-points, cell with vacuum) on 4 vCPUs (AMD EPYC), summing to 45 s.", "r²SCAN relaxation in a fixed cell, 15 runs (cell with vacuum): from 54 s (64 atoms, 9 k-points, 7 steps) to 67 min (192 atoms, 15 k-points, 6 steps) on 16 vCPUs, summing to 3.4 h.", "r²SCAN single point with band energies, 3 runs (cell with vacuum): from 3.0 min (96 atoms, 12 k-points, bands at 22 k-points) to 15 min (192 atoms, 12 k-points, bands at 17 k-points) on 16 vCPUs (AMD EPYC), summing to 22 min.", "r²SCAN single point with band energies, 2 runs (32 atoms, bands at 1 k-point): 4 s (45 k-points) and 5 s (32 k-points) on 4 vCPUs (AMD EPYC).", "HSE06 single point with band energies (32 atoms, 45 k-points, bands at 6 k-points): 1.7 min on 16 vCPUs (Intel Xeon).", "HSE06 single point, 5 runs (cell with vacuum): from 7.3 min (64 atoms, 6 k-points) to 1.9 h (128 atoms, 6 k-points) on 16 vCPUs, summing to 3.2 h.", "HSE06 single point (128 atoms, 6 k-points, cell with vacuum): 26 min on 32 vCPUs (AMD EPYC).", "Together these used 178 vCPU-hours.", "These runs were for 6 cuts of its faces together."]}}